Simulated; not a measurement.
{"formula": "Rh2CrGe", "space_group": "Fm-3m", "property": "relaxed structure and formation energy", "method": {"name": "r²SCAN", "program": "dft", "known_error": "On magnetic metals in our tests, it missed measured formation enthalpies by 0.08 eV per atom and volumes by 2% on average. Its competing phases and elements may have used any of our builds. Put on one zero, their energies agreed within 0.13 meV per atom in nine of ten, but about one magnetic run in fifty ended in another state."}, "notes": ["A learned potential took the relaxation's first steps, and DFT finished it. No distortion of lower symmetry was looked for, except any that an order of spins or orbitals brings, so the crystal may be unstable against one.", "The hull is built from a list of measured and predicted phases of these elements, in the same method. Most of those were relaxed by a learned potential and then loosely by DFT, which in a few left the potential's cell as it was.", "In our tests the cohesive energies of 22 transition metals missed by 0.4 eV per atom on average, and a compound carries its elements' errors in proportion.", "The states at the Fermi level are averaged over about 0.1 eV.", "r²SCAN puts the magnetic metals Cr, Fe and Co too low in energy beside many of their compounds, so one that has been made can seem unstable, most of all where that element is among its competing phases. In our tests, the formation energies of CoSb, Co₂P, Zr₂Co, HfCo₂, FeGe, FeSi and Cr₃Si lay about 0.1 to 0.2 eV per atom above measured ones, but those of Pt's alloys with Cr or Fe (CrPt₃, FePt, FePt₃ and Fe₃Pt) lay about as far below.", "r²SCAN can give a metal moments that are too large, or that the real one lacks, and can choose the wrong order."], "values": {"formation_energy_eV_per_atom": -0.385, "energy_above_hull_meV_per_atom": 58, "cohesive_energy_eV_per_atom": 4.95, "band_gap_eV": 0.0, "states_at_fermi_level_per_eV_per_atom": 0.48, "unenhanced_sommerfeld_coefficient_mJ_per_K2_per_mol_of_atoms": 1.14, "density_g_per_cm3": 9.98, "volume_Å3_per_atom": 13.74, "magnetic_order": "ferromagnetic", "kind_of_order_is_decided_in_this_method": true, "net_moment_μB_per_formula_unit": 4.04, "dimensions_of_bonding": 3, "is_polar": false, "nearest_neighbours_Å": {"Rh–Cr": 2.61, "Rh–Ge": 2.61}, "neighbours": {"Rh": "4 Ge at 2.61 Å, 4 Cr at 2.61 Å and 6 Rh at 3.02 Å", "Cr": "8 Rh at 2.61 Å and 6 Ge at 3.02 Å", "Ge": "8 Rh at 2.61 Å and 6 Cr at 3.02 Å"}, "lowest_mixture_of_other_formulas": [{"formula": "Rh3Ge2", "space_group": "P-3m1", "share_of_atoms": 0.417, "formation_energy_eV_per_atom": -0.516, "structure_is_by_analogy": true}, {"formula": "CrRh", "space_group": "P4/mmm", "share_of_atoms": 0.333, "formation_energy_eV_per_atom": -0.15, "structure_is_by_analogy": true}, {"formula": "CrRhGe", "space_group": "P-62m", "share_of_atoms": 0.25, "formation_energy_eV_per_atom": -0.383, "structure_is_by_analogy": true}], "energy_above_that_mixture_meV_per_atom": -25}, "structure": {"cell": {"a": 6.035}, "sites": [["Rh", "8c", 0.25, 0.25, 0.25], ["Cr", "4a", 0, 0, 0], ["Ge", "4b", 0.5, 0.5, 0.5]], "relaxed_in": "r²SCAN", "before_relaxation": {"source": "a guess, made by putting other elements into another crystal's structure, and relaxing or resizing it with learned potentials", "space_group": "Fm-3m", "cell": {"a": 6.042}, "sites": [["Rh", "8c", 0.25, 0.25, 0.25], ["Cr", "4a", 0, 0, 0], ["Ge", "4b", 0.5, 0.5, 0.5]]}}, "notes_on_the_results": {"notes": ["The formation energy is relative to fcc Rh, antiferromagnetic bcc Cr and diamond Ge.", "The crystal lies 58 meV per atom above another structure of this formula, one built by analogy with a form of Rh₂CrSn, in space group I4/mmm. That structure has a formation energy of −0.443 eV per atom and 13.5 Å³ per atom, and is listed with 4 atoms in its primitive cell. On its own mesh of k-points, that structure's gap is zero in r²SCAN.", "The relaxed crystal is itself among the listed phases, one built by analogy with a form of Rh₂MnGe."]}, "run_times": {"relaxation_and_ground_state": ["The learned potential PET-OMat, first guess at the structure, which DFT may not use (4 atoms): 9 s on 4 vCPUs (AMD EPYC).", "r²SCAN single point, 7 runs (spin-polarised): from 4 s (4 atoms, 9×9×9 k-mesh, light settings) to 13 s (8 atoms, 864 k-points) on 4 vCPUs, summing to 48 s.", "r²SCAN single point, 2 runs (16 atoms, 256 k-points, spin-polarised, light settings): 10 to 11 s each on 16 vCPUs (Intel Xeon).", "r²SCAN relaxation (4 atoms, 9×9×9 k-mesh, spin-polarised, 4 steps): 10 s on 4 vCPUs (Intel Xeon).", "r²SCAN relaxation, 2 runs (spin-polarised): 10 s (4 atoms, 16×16×16 k-mesh, 4 steps) and 14 s (8 atoms, 392 k-points, 5 steps) on 16 vCPUs (Intel Xeon).", "r²SCAN single point with band energies (4 atoms, 16×16×16 k-mesh, bands at 132 k-points, spin-polarised): 10 s on 4 vCPUs (AMD EPYC).", "Together these used 17 vCPU-minutes."]}}